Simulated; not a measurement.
{"formula": "Ba2LaBiO6", "space_group": "C2/m", "property": "point defect", "of": {"defect": "Bi vacancy"}, "method": {"name": "r²SCAN supercell at one k-point, searched from several starting structures in PBEsol, corrected for its size, and set against HSE06's band edges", "program": "VASP 6.6.1, with our DFT code for the band edges and the permittivity, and pydefect 0.10.1 for the correction", "known_error": "This sort of defect wasn't checked systematically, but donors' levels deeper than 0.1 eV were 0.4 eV from measured ones on average, and anion vacancies' 0.6 eV, and localised holes were up to 0.8 eV too deep; formation energies were 0.5 eV off for Schottky and Frenkel pairs, nearly all in halides, and a like calculation of neutral oxygen vacancies was 0.8 eV off."}, "notes": ["Charges from +3 to −5 were calculated, in a supercell of 60 atoms whose images lie 10.7 Å apart. There, at one mean-value k-point, away from Γ, VASP relaxed 78 defect structures with PBEsol, and then, with r²SCAN, the best at each charge that the defect held. A relaxation stops, often at its first step in the second functional, once it is predicted to gain under 4 meV more in the first or 8 meV in the second, and that gain is counted. One that runs out of steps may have up to 50 meV left. The size correction (after Kumagai and Oba) uses a static permittivity of 19 to 29 by axis.", "O₂ is taken as no richer than at 1000 K and 1 bar, and all else is at 0 K.", "The remaining notes are on the crystal's structure and ground state.", "The gap in r²SCAN is typically 20 to 30% too narrow, by our tests."], "caution": "Some of these results are doubtful; see the notes after them.", "values": {"host_band_gap_eV": 3.5, "stable_charges": null, "transition_levels": [{"charges": "+3/+2", "above_valence_band_eV": 0.87, "below_conduction_band_eV": 2.63}, {"charges": "+2/+1", "above_valence_band_eV": null, "below_conduction_band_eV": null}, {"charges": "+1/-1", "above_valence_band_eV": null, "below_conduction_band_eV": null}, {"charges": "-1/-3", "above_valence_band_eV": 2.35, "below_conduction_band_eV": 1.15}, {"charges": "-3/-5", "above_valence_band_eV": null, "below_conduction_band_eV": null}], "formation_energy_with_fermi_level_at_valence_band_top_eV": {"+3": 1.03, "+2": 1.9, "+1": null, "0": 5.97, "-1": 7.96, "-2": 10.55, "-3": 12.65, "-5": null}, "formation_energy_with_fermi_level_in_mid_gap_eV": null, "growth_for_these_energies": {"favours_the_defect": "most", "chemical_potentials_from_elements_at_0_K_eV": {"Bi": -2.95}, "in_equilibrium_with": ["O₂ gas at 1000 K and 1 bar", "solid BaO from the Materials Project", "solid BaLa₂O₄ from the Materials Project"]}, "opposite_growth": {"chemical_potentials_from_elements_at_0_K_eV": {"Bi": -1.15}, "in_equilibrium_with": ["solid La₂O₃ from the Materials Project", "solid Ba₃Bi₂O₆ (structure by analogy)", "solid Ba₂Bi₂O₅ from the Materials Project"], "adds_to_formation_energy_eV": 1.8}, "unpaired_electrons": {"+3": 0, "+2": 1, "+1": 0, "-1": 0, "-3": 0, "-5": null}, "capture_of_a_carrier": {"charge_before": -1, "captures": "hole", "zero_phonon_line_eV": 1.99, "relaxation_energy_eV": 0.78, "mean_phonon_energy_meV": 42, "huang_rhys_factor": 18.7, "classical_barrier_to_nonradiative_capture_eV": 0.47, "emission_peak_if_radiative_eV": 1.21, "emission_width_at_300_K_eV": 0.52}}, "structure": {"cell": {"a": 10.715, "b": 6.205, "c": 6.27, "beta": 125.11}, "sites": [["Ba", "4i", 0.2475, 0, 0.739], ["La", "2a", 0, 0, 0], ["Bi", "2d", 0, 0.5, 0.5], ["O", "4i", 0.266, 0, 0.1887], ["O", "8j", 0.043, 0.2613, 0.3099]], "relaxed_in": "r²SCAN", "starting_structure": "a calculated one from the Materials Project"}, "ground_state": {"method": "r²SCAN", "program": "our DFT code", "energy_above_hull_meV_per_atom": 0, "magnetic_order": "none"}, "notes_on_the_results": {"notes": ["Aligned by the mean electrostatic potential, HSE06's valence-band top lies 0.64 eV below r²SCAN's, and its conduction-band bottom 0.26 eV above r²SCAN's, whose gap is 2.59 eV with the supercell's settings. These values leave out spin–orbit coupling, which narrows the ground state's gap by 0.03 eV. Unless it is said below, a deep level stays put while those edges move, so its depth changes by that edge's shift.", "The level (−1/−3) takes more than one electron at once, but a charge between may be stable, so a negative U isn't shown.", "At a charge of −5, its 6 nearest O (at first 2.11 Å away) move about 0.25 Å outwards. At a charge of −3, one O atom nearby moves 1.0 Å, and then has 1 O at 1.48 Å, while one other O atom moves 1.0 Å. At a charge of −1, one O atom nearby moves 1.2 Å, and then has 1 O at 1.49 Å, while 2 other O atoms move 1.0 Å, and 4 atoms have between them formed 2 O–O bonds of 1.48 Å. At a charge of +2, with one unpaired electron and 93% of the atoms' spin on two O, one O atom nearby moves 1.3 Å, and then has 1 O at 1.34 Å, while 4 other O atoms move 0.7 to 1.2 Å, and 6 atoms have between them formed 3 O–O bonds of 1.34 to 1.47 Å. At a charge of +3, one O atom nearby moves 1.9 Å, into the empty site, and then has 2 O at 1.40 to 1.58 Å, while 2 other O atoms move 1.2 Å, and 6 atoms have between them formed 4 O–O bonds of 1.40 to 1.58 Å.", "At a charge of +1 it or the atoms near it can rearrange, but the best such structure that was found misses being stable by 0.70 eV where it comes nearest: one O atom nearby moves 1.6 Å towards the site, and then has 2 O at 1.47 Å, while 2 other O atoms move 0.9 to 1.0 Å, and 5 atoms have between them formed 3 O–O bonds of 1.46 to 1.50 Å.", "The energy for the charge of −4 is that of a trapped hole, with its self-interaction taken out.", "At a charge of −1 the defect can capture a hole from the valence-band top, which frees 1.99 eV. The atoms then move, by 4.3 amu^½ Å in mass-weighted distance, and give 0.78 eV to phonons, so the emission peaks at 1.21 eV. Of that relaxation, 0.31 eV is the correction for the cell's size, mostly for the ions' polarisation beyond it. The motion and its forces are only those within the cell. By the forces that set off that motion, the phonons' mean energy is 42 meV, and so the Huang–Rhys factor is 19. That makes the band 0.43 eV wide at half its height in the cold, and 0.52 eV at 300 K. The two states' parabolas cross 0.47 eV up, which is the classical barrier to capture without light. Any error in HSE06's gap passes into these energies. This capture is at the level (0/−1), 1.99 eV above the valence-band top and 1.50 eV below the conduction-band bottom. That isn't among the levels above, since the state at a charge of 0 misses being stable by 0.03 eV where it comes nearest. In that state, with one unpaired electron and 81% of the atoms' spin on two O, one O atom nearby moves 1.3 Å, and then has 1 O at 1.38 Å, while 2 other O atoms move 1.0 Å, and 4 atoms have between them formed 2 O–O bonds of 1.38 to 1.48 Å. Stiff modes rule the phonons' mean energy, so the Huang–Rhys factor is a lower bound. The hole is taken from its band's edge, though by this method it first traps itself in this crystal, by 0.56 eV, which would lower the zero-phonon line by as much. In our tests in GaN, this method's emission peaks were 0.15 to 0.9 eV too low.", "At a charge of −3 or above, the vacancy's holes can bond the anions around it in many ways. So further starting structures brought those anions together, or moved one towards the empty site. The most promising new structures, if any, were also relaxed in r²SCAN, and count where it finds them clearly lower. A still lower one isn't ruled out. At a charge of −5 the correction for the cell's size is 3.7 eV. It takes the charge as a point, and hasn't been tested here at so high a charge, so what rests on that state is less sure than usual.", "The closed shell at a charge of +1 came out unstable beside a stable open one, from whose structure it wasn't started. So a lower form or spin of it may have been missed, and its energy and levels aren't settled. That charge may be the lowest in mid-gap, so the energy there isn't settled.", "These numbers aren't settled, and are only for information. With the Fermi level at the valence-band top, the formation energy came out at 4.62 eV at a charge of +1. Counted from the valence-band top, the runs put the level (+2/−1) at 2.02 eV. In mid-gap the formation energy came out at 5.40 eV.", "The size correction reaches 3.7 eV, so the energy at a charge of −3 and −5 is less sure. Only the nearest neighbours are listed, so longer bonds may be left out. In such a compound of Bi, HSE06's gap may be too wide as well as too narrow, and the levels' depths err with it. The edges' error also passes into the formation energies of charged states, and of those with a shallow or localised carrier.", "Separate calculations, on this crystal or similar ones, suggest that, at a charge of −2, −4 or −5, the vacancy may have a lower structure than this search found, in which an atom of another element has left its own site for the empty one. So the values that this is estimated to change most aren't given, and others may be off by some tenths of an eV. The other values and notes are for the structures that were found, which may persist behind a barrier that wasn't calculated."]}, "run_times": {"this_property": ["Our DFT code, r²SCAN single point (10 atoms, 60 k-points): 8 s on 4 vCPUs (AMD EPYC).", "Our DFT code, HSE06 single point with band energies (10 atoms, 60 k-points, bands at 6 k-points): 86 s on 16 vCPUs (AMD EPYC).", "Our DFT code, r²SCAN single point with band energies (10 atoms, 5×5×5 k-mesh, bands at 4 k-points): 12 s on 4 vCPUs (AMD EPYC).", "Our DFT code, r²SCAN DFPT Γ-point phonons, permittivity and Born charges with their ground state (10 atoms, 96 k-points, further k-points of its own for the field's response): 30 s on 16 vCPUs (AMD EPYC).", "pydefect, finite-size charge corrections, 97 runs: 2 to 5 s each on 4 vCPUs, summing to 4.4 min.", "Its runs, timed or not, include those on the perfect crystal, and any on an element, but not those behind its hull of competing phases."]}}